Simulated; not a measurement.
{"formula": "Li4MnH6", "space_group": "Im-3m", "property": "band gap", "method": {"name": "HSE06, without phonons or spin–orbit coupling", "program": "dft", "known_error": "In our tests on 44 magnetic insulators of 3d metals, HSE06 missed the measured gap, mostly an edge of absorption, by 0.7 eV on average, and was usually too wide."}, "notes": ["Whether the gap is direct is judged in the zone of the magnetic cell, which is twice as large as the crystal's primitive cell and folds its bands.", "Excitations within a partly filled d shell can absorb light far below this gap.", "The remaining notes are on the crystal's structure and ground state.", "r²SCAN can choose the wrong magnetic order, or give one to a crystal that really has none."], "caution": "The crystal's structure or ground state is in some doubt; see the notes after the results.", "structure": {"cell": {"a": 5.844}, "sites": [["Li", "8c", 0.25, 0.25, 0.25], ["Mn", "2a", 0, 0, 0], ["H", "12e", 0.283, 0, 0]], "relaxed_in": "r²SCAN", "starting_structure": "a calculated one, made by putting other elements into a structure from the Materials Project or the Crystallography Open Database and relaxing it with the learned potential PET-OMat"}, "values": {"band_gap_eV": 2.66, "gap_type": "indirect", "least_direct_gap_eV": 2.73, "sizes_of_the_largest_moments_within_atomic_spheres_μB": {"Mn": 0.76}}, "ground_state": {"method": "r²SCAN", "program": "dft", "energy_above_hull_meV_per_atom": 43, "band_gap_eV": 0.89, "magnetic_order": "antiferromagnetic", "kind_of_order_is_decided_in_this_method": false}, "notes_on_the_results": {"notes": ["The remaining notes are on the crystal's structure and ground state.", "The magnetic order is undecided, since the lowest states are too close to rank with confidence.", "The gap depends on the order: in r²SCAN and on the same k-points, another state, with a net moment of 1.0 μB per formula unit, has a gap that is 0.11 eV narrower.", "In its magnetic order, a distortion strains the crystal by up to 1.3% and shifts atoms by up to 0.04 Å, which is averaged out in the structure that is given."]}, "run_times": {"this_property": ["HSE06 single point with band energies (22 atoms, 32 k-points, bands at 1 k-point, spin-polarised): 13 s on 16 vCPUs (Intel Xeon)."]}}